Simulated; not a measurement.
{"formula": "Na2In2GeS6", "space_group": "Cc", "property": "an insulator's gap by GW with its levels iterated, and r²SCAN's screening held", "method": {"name": "evGW₀, starting from the crystal as relaxed in r²SCAN+rVV10", "program": "VASP 6.6.1; our DFT code", "as_run": ["evGW₀, by VASP on top of our DFT code's G₀W₀, on the structure that r²SCAN+rVV10 relaxed in our DFT code, without spin–orbit coupling or phonons. The levels in G are iterated, while the orbitals and the screening stay r²SCAN's."], "by_quantity": ["band gap, least direct gap: evGW₀"], "in_general": "The quasiparticle levels are put back into the Green's function until they reproduce themselves, while the orbitals and the screening stay r²SCAN's. That suits s and p semiconductors, and fails where r²SCAN's bands are poor. Spin–orbit coupling and phonons are left out. On nine simple solids it missed measured gaps, with phonons' effect removed, by 0.1 eV on average and 0.4 at worst. Our DFT code calculates the first step and VASP the further cycles. Our own scripts extrapolate the first step in plane waves and k-points, add the cycles' change, and interpolate onto denser bands."}, "notes": ["evGW₀, by VASP on top of our DFT code's G₀W₀, on the structure that r²SCAN+rVV10 relaxed in our DFT code, without spin–orbit coupling or phonons. The levels in G are iterated, while the orbitals and the screening stay r²SCAN's."], "caution": "Some of these results are doubtful; see the notes after them.", "structure": {"cell": {"a": 12.164, "b": 7.771, "c": 12.294, "beta": 109.05}, "sites": [["Na", "4a", 0, 0.0754, 0], ["Na", "4a", 0.2203, 0.3023, 0.6684], ["In", "4a", 0.0396, 0.4184, 0.3131], ["In", "4a", 0.3543, 0.0649, 0.0073], ["Ge", "4a", 0.2927, 0.2241, 0.2538], ["S", "4a", 0.02, 0.2758, 0.4832], ["S", "4a", 0.2156, 0.0022, 0.8099], ["S", "4a", 0.2173, 0.2526, 0.0655], ["S", "4a", 0.251, 0.4558, 0.3399], ["S", "4a", 0.4169, 0.1965, 0.626], ["S", "4a", 0.4843, 0.2294, 0.3021]], "relaxed_in": "r²SCAN+rVV10", "starting_structure": "a measured one from the Crystallography Open Database"}, "values": {"band_gap_by_evGW₀_in_eV": 4.31, "least_direct_gap_by_evGW₀_in_eV": 4.31}, "notes_on_the_results": {"notes": ["Band gap by evGW₀: 4.31 eV, direct, at Γ. Other k-points, in another valley or along a flat band, lie so near an edge in energy that whether the gap is direct is too close to tell. Taken at face value, the valence band is 0.02 eV lower at a point near k = (0, 0.33, 0) than at Γ. Here k is in the reciprocal axes of the conventional cell.", "Between the two edge states r²SCAN gives a gap of 2.75 eV, one step of GW from it gives 4.09 and evGW₀ gives 4.31.", "One step keeps only the share Z of the correction, 0.77 at the top and 0.81 at the bottom, and iterating the levels restores part of the rest.", "Convergence: the first step is our DFT code's, extrapolated in its k-mesh and basis, with a remainder that is fitted to higher cutoffs in small cells. What the cycles add to it is VASP's, on 4 k-points with the screening cut off at 100 eV. The numerical error is about ±0.08 eV, its largest part from the first step's extrapolations.", "Spin–orbit coupling changes r²SCAN's gap by under 0.02 eV, which isn't included."], "on_the_method": {"caveats": ["The numerical error is about ±0.08 eV, its largest part from the first step's extrapolations."], "uncertainty_of_the_calculation": {"band gap": "0.08 eV"}}}, "run_times": {"this_calculation": ["Our DFT code, G₀W₀@r²SCAN quasiparticle energies with their ground state, 2 runs (22 atoms): 17 s (4 k-points, 1,341 bands, 100 eV screening cutoff) and 3.5 min (2 k-points, 2,753 bands, 165 eV screening cutoff) on 16 vCPUs (AMD EPYC).", "Our DFT code, G₀W₀@r²SCAN quasiparticle energies with their ground state, 2 runs (22 atoms): 35 s (15 k-points, 1,341 bands, 100 eV screening cutoff) and 2.4 min (2 k-points, 5,339 bands, 260 eV screening cutoff) on 60 vCPUs (AMD EPYC).", "Our DFT code, G₀W₀@r²SCAN quasiparticle energies with their ground state, 2 runs (22 atoms, 2 k-points): 36 s (1,341 bands, 100 eV screening cutoff) and 1.7 min (1,452 bands, 105 eV screening cutoff) on 4 vCPUs (AMD EPYC).", "Our DFT code, r²SCAN+rVV10 single point with band energies (22 atoms, 24 k-points, bands at 5 k-points): 11 s on 16 vCPUs (Intel Xeon).", "Our DFT code, r²SCAN single point (22 atoms, 24 k-points): 22 s on 4 vCPUs (AMD EPYC).", "Our DFT code, r²SCAN single point (22 atoms, 75 k-points): 23 s on 16 vCPUs (AMD EPYC).", "Our DFT code, r²SCAN single point with band energies (22 atoms, 24 k-points, bands at 54 k-points): 17 s on 16 vCPUs (AMD EPYC).", "Our DFT code, r²SCAN single point with band energies, 2 runs (22 atoms, 24 k-points): 14 s (bands at 1 k-point) and 23 s (bands at 5 k-points) on 4 vCPUs (AMD EPYC).", "Our DFT code, r²SCAN+SOC single point with band energies (22 atoms, 24 k-points, with a search for the band edges over many further k-points): 77 s on 16 vCPUs (Intel Xeon)."]}}